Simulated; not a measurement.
{"formula": "PrPS", "space_group": "Pnma", "property": "phonon spectrum", "method": {"name": "harmonic phonons by finite displacements in r²SCAN", "program": "Our DFT code for the forces and phonopy 4.13 for the interpolation, with our own scripts for the force constants and sums", "known_error": "In our tests of r²SCAN on insulators without moments, the highest optical frequency at Γ, without any longitudinal shift, was typically 1.3% from the measured one (91 crystals) and the entropy at 298 K 1.2% (62), with nine in ten within about 6 and 4%, but one soft polar mode was 30% too low."}, "notes": ["The force constants are from frozen waves at 8 distinct wavevectors, on a superlattice that is at least 11 Å across.", "The LO–TO splitting is from Born charges and ε∞ found by perturbation theory in our DFT code with r²SCAN.", "The sums over the modes are given whether or not the crystal survives to each temperature, and leave out anharmonicity and thermal expansion.", "The sums also lack the part of the 4f electrons that are held in the core.", "An instability between the calculated wavevectors could be missed, as could a weak one to a uniform strain.", "The Debye temperature is that of a Debye spectrum with the same mean frequency, and can lie far from the usual one, which rests on the sound waves.", "The dispersion's lines are in the reciprocal axes of the conventional cell, and run from Γ up to the wave that doubles the primitive cell. A point with * is interpolated, which is least sure for the lowest branches, and can make a real mode imaginary. At ζ = 0 the longitudinal modes have their shift for that direction.", "Wavevectors q are in the reciprocal axes of the conventional cell.", "Our tests of these vibrations against measurement had no crystal with a partly filled 4f shell in the core.", "The remaining notes are on the crystal's structure and ground state.", "Pr is calculated as trivalent, with its 4f electrons held in the core, so their moment and levels are left out. Its PAW file is pslibrary's, regenerated with an added f projector that was set by agreement with VASP."], "caution": "The crystal's structure or ground state is in some doubt; see the notes after the results.", "values": {"has_imaginary_modes": false, "highest_frequency_cm-1": 436, "optical_frequencies_at_gamma_cm-1": [45, 45, 54, 55, 73, 75, 85, 89, 91, 92, 94, 103, 110, 110, 115, 116, 116, 118, 121, 121, 123, 123, 128, 128, 141, 163, 163, 195, 195, 205, 220, 223, 224, 225, 226, 228, 232, 233, 234, 235, 235, 236, 238, 238, 241, 243, 243, 244, 245, 246, 247, 247, 251, 256, 267, 268, 270, 272, 273, 283, 284, 358, 358, 384, 384, 412, 412, 436, 436], "frequencies_at_zone_boundary_cm-1": {"q = (0, 0, 1/2)": [26, 26, 26, 26, 50, 50, 67, 67, 68, 68, 90, 90, 92, 92, 110, 110, 116, 116, 117, 117, 118, 118, 126, 126, 126, 126, 129, 129, 163, 163, 195, 195, 221, 221, 225, 225, 226, 226, 233, 233, 235, 235, 236, 236, 237, 237, 240, 240, 243, 243, 247, 247, 247, 247, 253, 253, 268, 268, 269, 269, 272, 272, 283, 283, 358, 358, 384, 384, 412, 412, 436, 436], "q = (1/2, 0, 1/2)": [66, 66, 76, 76, 77, 77, 90, 90, 95, 95, 98, 98, 105, 105, 111, 111, 111, 111, 121, 121, 127, 127, 135, 135, 145, 145, 149, 149, 196, 196, 197, 197, 205, 205, 219, 219, 220, 220, 224, 224, 230, 230, 231, 231, 240, 240, 240, 240, 245, 245, 247, 247, 254, 254, 256, 256, 276, 276, 276, 276, 286, 286, 292, 292, 358, 358, 383, 383, 416, 416, 435, 435], "q = (1/2, 0, 0)": [67, 67, 75, 75, 81, 81, 88, 88, 91, 91, 98, 98, 106, 106, 111, 111, 113, 113, 122, 122, 127, 127, 136, 136, 142, 142, 151, 151, 196, 196, 196, 196, 205, 205, 218, 218, 220, 220, 226, 226, 228, 228, 231, 231, 238, 238, 241, 241, 246, 246, 247, 247, 253, 253, 256, 256, 276, 276, 277, 277, 286, 286, 292, 292, 358, 358, 383, 383, 416, 416, 435, 435], "q = (0, 1/2, 0)": [68, 68, 83, 83, 88, 88, 88, 88, 90, 90, 96, 96, 106, 106, 111, 111, 135, 135, 135, 135, 136, 136, 142, 142, 144, 144, 145, 145, 195, 195, 196, 196, 197, 197, 210, 210, 211, 211, 218, 218, 222, 222, 224, 224, 233, 233, 238, 238, 243, 243, 247, 247, 249, 249, 269, 269, 275, 275, 282, 282, 287, 287, 297, 297, 388, 388, 388, 388, 422, 422, 422, 422], "q = (0, 1/2, 1/2)": [72, 72, 77, 77, 86, 86, 86, 86, 96, 96, 98, 98, 106, 106, 109, 109, 135, 135, 135, 135, 139, 139, 142, 142, 143, 143, 146, 146, 195, 195, 196, 196, 197, 197, 210, 210, 211, 211, 216, 216, 219, 219, 229, 229, 232, 232, 240, 240, 243, 243, 244, 244, 250, 250, 269, 269, 275, 275, 282, 282, 288, 288, 297, 297, 388, 388, 388, 388, 422, 422, 422, 422], "q = (1/2, 1/2, 1/2)": [85, 85, 85, 85, 98, 98, 98, 98, 98, 98, 98, 98, 105, 105, 105, 105, 154, 154, 154, 154, 163, 163, 163, 163, 169, 169, 169, 169, 190, 190, 190, 190, 204, 204, 204, 204, 216, 216, 216, 216, 224, 224, 224, 224, 231, 231, 231, 231, 247, 247, 247, 247, 262, 262, 262, 262, 285, 285, 285, 285, 305, 305, 305, 305, 386, 386, 386, 386, 424, 424, 424, 424], "q = (1/2, 1/2, 0)": [85, 85, 85, 85, 98, 98, 98, 98, 98, 98, 98, 98, 105, 105, 105, 105, 155, 155, 155, 155, 163, 163, 163, 163, 169, 169, 169, 169, 190, 190, 190, 190, 204, 204, 204, 204, 218, 218, 218, 218, 222, 222, 222, 222, 232, 232, 232, 232, 247, 247, 247, 247, 262, 262, 262, 262, 285, 285, 285, 285, 305, 305, 305, 305, 386, 386, 386, 386, 424, 424, 424, 424]}, "dispersion_cm-1": {"(ζ, 0, 0)": {"ζ = 0": [0, 0, 0, 45, 45, 54, 55, 73, 75, 85, 89, 91, 92, 94, 103, 110, 110, 115, 116, 118, 118, 121, 121, 123, 127, 128, 128, 141, 163, 163, 195, 205, 216, 219, 223, 224, 225, 226, 228, 232, 233, 234, 235, 235, 236, 238, 238, 241, 243, 244, 245, 246, 247, 247, 248, 256, 267, 268, 270, 272, 273, 283, 283, 284, 358, 358, 384, 384, 412, 412, 436, 436], "ζ = 1/4*": [37, 42, 62, 67, 71, 72, 77, 83, 85, 89, 92, 97, 100, 108, 108, 108, 110, 111, 114, 117, 122, 123, 129, 132, 133, 137, 137, 143, 180, 180, 194, 202, 208, 217, 218, 219, 222, 224, 228, 229, 231, 233, 233, 235, 236, 239, 239, 240, 243, 244, 246, 246, 246, 252, 255, 259, 270, 270, 274, 280, 281, 282, 285, 288, 358, 358, 383, 383, 414, 414, 436, 436], "ζ = 1/2": [67, 67, 75, 75, 81, 81, 88, 88, 91, 91, 98, 98, 106, 106, 111, 111, 113, 113, 122, 122, 127, 127, 136, 136, 142, 142, 151, 151, 196, 196, 196, 196, 205, 205, 218, 218, 220, 220, 226, 226, 228, 228, 231, 231, 238, 238, 241, 241, 246, 246, 247, 247, 253, 253, 256, 256, 276, 276, 277, 277, 286, 286, 292, 292, 358, 358, 383, 383, 416, 416, 435, 435]}, "(0, ζ, 0)": {"ζ = 0": [0, 0, 0, 45, 45, 54, 55, 73, 75, 85, 89, 91, 92, 94, 103, 110, 115, 116, 116, 116, 118, 121, 121, 123, 123, 128, 128, 141, 163, 163, 195, 195, 205, 219, 223, 224, 225, 226, 228, 232, 234, 235, 235, 236, 238, 238, 241, 243, 243, 244, 245, 246, 247, 247, 251, 256, 267, 268, 270, 272, 273, 275, 283, 293, 358, 358, 384, 384, 412, 412, 436, 436], "ζ = 1/4*": [39, 46, 62, 71, 73, 77, 83, 85, 89, 90, 91, 95, 105, 107, 108, 113, 114, 115, 119, 127, 128, 129, 130, 133, 135, 138, 139, 141, 172, 173, 194, 195, 203, 203, 214, 215, 219, 221, 225, 228, 229, 230, 231, 232, 236, 238, 239, 239, 240, 244, 245, 247, 248, 254, 259, 262, 270, 271, 272, 279, 280, 286, 290, 296, 371, 371, 387, 387, 414, 414, 433, 433], "ζ = 1/2": [68, 68, 83, 83, 88, 88, 88, 88, 90, 90, 96, 96, 106, 106, 111, 111, 135, 135, 135, 135, 136, 136, 142, 142, 144, 144, 145, 145, 195, 195, 196, 196, 197, 197, 210, 210, 211, 211, 218, 218, 222, 222, 224, 224, 233, 233, 238, 238, 243, 243, 247, 247, 249, 249, 269, 269, 275, 275, 282, 282, 287, 287, 297, 297, 388, 388, 388, 388, 422, 422, 422, 422]}, "(0, 0, ζ)": {"ζ = 0": [0, 0, 0, 45, 45, 54, 55, 73, 75, 85, 89, 91, 92, 94, 103, 110, 110, 115, 116, 116, 118, 121, 121, 123, 123, 128, 128, 141, 163, 163, 195, 195, 219, 223, 224, 225, 226, 226, 232, 233, 234, 235, 235, 236, 237, 238, 241, 242, 243, 243, 244, 246, 247, 247, 251, 256, 267, 268, 268, 270, 272, 273, 283, 284, 358, 358, 384, 384, 412, 412, 436, 436], "ζ = 1/4*": [13, 13, 25, 38, 38, 60, 61, 69, 73, 74, 89, 91, 92, 92, 110, 110, 114, 116, 116, 116, 118, 119, 121, 124, 125, 127, 127, 138, 163, 163, 195, 195, 220, 222, 224, 225, 226, 226, 232, 233, 235, 235, 235, 237, 237, 238, 241, 241, 241, 244, 245, 247, 247, 247, 251, 255, 267, 268, 268, 270, 272, 273, 283, 284, 358, 358, 384, 384, 412, 412, 436, 436], "ζ = 1/2": [26, 26, 26, 26, 50, 50, 67, 67, 68, 68, 90, 90, 92, 92, 110, 110, 116, 116, 117, 117, 118, 118, 126, 126, 126, 126, 129, 129, 163, 163, 195, 195, 221, 221, 225, 225, 226, 226, 233, 233, 235, 235, 236, 236, 237, 237, 240, 240, 243, 243, 247, 247, 247, 247, 253, 253, 268, 268, 269, 269, 272, 272, 283, 283, 358, 358, 384, 384, 412, 412, 436, 436]}}, "density_of_states": {"bin_width_cm-1": 25, "percent_of_modes": [0, 1, 3, 12, 10, 9, 4, 5, 11, 16, 7, 8, 1, 0, 2, 4, 3, 3]}, "mean_frequency_cm-1": 207, "mean_frequency_by_element_cm-1": {"Pr": 119, "P": 264, "S": 238}, "debye_temperature_of_the_mean_frequency_K": 397, "widest_gap_cm-1": 53, "branch_groups": [{"branches": 64, "range_cm-1": [0, 305], "kinetic_energy_percent": {"Pr": 37, "S": 37, "P": 25}}, {"branches": 4, "range_cm-1": [358, 389], "kinetic_energy_percent": {"P": 100}}, {"branches": 4, "range_cm-1": [412, 436], "kinetic_energy_percent": {"P": 100}}], "zero_point_energy_meV_per_atom": 38.5, "vibrational_free_energy_meV_per_atom": {"50 K": 38, "100 K": 35, "200 K": 20, "298 K": -6, "600 K": -126, "1000 K": -344}, "vibrational_entropy_J_per_K_mol_atoms": {"50 K": 2.4, "100 K": 8.7, "200 K": 20.6, "298 K": 29.2, "600 K": 45.8, "1000 K": 58.3}, "isochoric_heat_capacity_J_per_K_mol_atoms": {"50 K": 5.3, "100 K": 13.3, "200 K": 20.4, "298 K": 22.7, "600 K": 24.3, "1000 K": 24.7}, "isochoric_specific_heat_at_298_K_J_per_g_K": 0.333, "mean_on_site_force_constant_N_per_m": {"Pr": 135, "P": 148, "S": 111}, "rms_displacement_along_one_axis_at_298_K_Å": {"Pr": 0.076, "P": 0.086, "S": 0.08}, "rms_displacement_along_one_axis_at_0_K_Å": {"Pr": 0.034, "P": 0.051, "S": 0.049}, "rms_displacement_by_axis_at_298_K_Å": {"Pr": {"a": 0.073, "b": 0.071, "c": 0.084}, "P": {"a": 0.087, "b": 0.085, "c": 0.086}, "S": {"a": 0.079, "b": 0.075, "c": 0.085}}}, "structure": {"cell": {"a": 5.638, "b": 5.562, "c": 17.316}, "sites": [["Pr", "4c", 0.0175, 0.25, 0.1372], ["Pr", "4c", 0.4828, 0.25, 0.8517], ["P", "8d", 0.1926, 0.0467, 0.5028], ["S", "4c", 0.016, 0.25, 0.3105], ["S", "4c", 0.487, 0.25, 0.6822]], "relaxed_in": "r²SCAN", "starting_structure": "a calculated one from the Materials Project"}, "ground_state": {"method": "r²SCAN", "program": "our DFT code", "energy_above_hull_meV_per_atom": 0, "magnetic_order_without_4f_moments": "none"}, "notes_on_the_results": {"notes": ["The optical frequencies at Γ are without the shift of the longitudinal modes, which takes none above the highest.", "The zone's boundary is listed only where a wave doubles the cell. The softest mode there has 71% of its kinetic energy on Pr, 15% on S and 13% on P, and moves the atoms mostly along a.", "The remaining notes are on the crystal's structure and ground state.", "Learned potentials relaxed some other structures of this formula and put them higher, and DFT didn't calculate them, so one may still be lower.", "In r²SCAN, a gap as narrow as this crystal's is often half the real one, or less."]}, "run_times": {"this_property": ["Our DFT code, r²SCAN single point, 94 runs: from 18 s (24 atoms, 96 k-points) to 2.0 min (48 atoms, 48 k-points) on 16 vCPUs (AMD EPYC), summing to 2.0 h.", "Our DFT code, r²SCAN DFPT permittivity and Born charges with their ground state (24 atoms, 50 k-points, 6×6×6 k-mesh for the field's response in a reduced basis): 6.5 min on 16 vCPUs (AMD EPYC).", "phonopy, phonon spectrum and thermal properties from given force constants (24 atoms): 3 s on 4 vCPUs (AMD EPYC).", "phonopy, phonon density of states from given force constants (24 atoms): 2 s on 4 vCPUs (AMD EPYC).", "phonopy, phonon dispersion from given force constants (24 atoms): 2 s on 4 vCPUs (AMD EPYC).", "Together these used 34 vCPU-hours."]}}